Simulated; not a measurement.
{"formula": "NaCu(IO3)3", "space_group": "P-1", "property": "relaxed structure and formation energy", "method": {"name": "r²SCAN", "program": "our DFT code", "known_error": "On oxides and halides in our tests, it missed measured formation enthalpies by 0.07 eV per atom and volumes by 1% on average. Its competing phases and elements may have used any of our builds. Put on one zero, their energies agreed within 0.13 meV per atom in nine of ten, but about one magnetic run in fifty ended in another state."}, "notes": ["The values with spin–orbit coupling rest on a further run, with no atom moved and the spins started along c. All the others leave it out. In our tests on six compounds, our DFT code and VASP differed by 0.01 eV per atom on average in the coupling's effect on the formation energy.", "The hull is built from a list of measured and predicted phases of these elements, in the same method. Most of those were relaxed by a learned potential and then loosely by DFT, which in a few left the potential's cell as it was.", "In our tests the cohesive energies of 22 transition metals missed by 0.4 eV per atom on average, and a compound carries its elements' errors in proportion.", "A label such as Cu1 counts that element's sites, in the structure's order.", "The formation energy is relative to bcc Na, fcc Cu, solid I₂ and O₂ molecules.", "Our list of phases has no other structure of this formula, so none was compared.", "r²SCAN can choose the wrong magnetic order, or give one to a crystal that really has none."], "caution": "Some of these results are doubtful; see the notes after them.", "structure": {"cell": {"a": 7.288, "b": 7.725, "c": 8.234, "alpha": 70.19, "beta": 73.09, "gamma": 81.11}, "sites": [["Na", "2i", 0.306, 0.2078, 0.137], ["Cu", "1a", 0, 0, 0], ["Cu", "1b", 0, 0, 0.5], ["I", "2i", 0.2341, 0.6372, 0.7945], ["I", "2i", 0.267, 0.7305, 0.2386], ["I", "2i", 0.2995, 0.2173, 0.5934], ["O", "2i", 0.0554, 0.8303, 0.7941], ["O", "2i", 0.0983, 0.2116, 0.7914], ["O", "2i", 0.1542, 0.1998, 0.4511], ["O", "2i", 0.2232, 0.5416, 0.0307], ["O", "2i", 0.241, 0.8637, 0.3942], ["O", "2i", 0.2523, 0.935, 0.0449], ["O", "2i", 0.3033, 0.4624, 0.5116], ["O", "2i", 0.4507, 0.7644, 0.7123], ["O", "2i", 0.4733, 0.2934, 0.8215]], "relaxed_in": "r²SCAN", "before_relaxation": {"source": "a calculated one from the Materials Project", "space_group": "P-1", "cell": {"a": 7.407, "b": 7.898, "c": 8.314, "alpha": 70.36, "beta": 73.09, "gamma": 80.83}, "sites": [["Na", "2i", 0.3071, 0.21, 0.1356], ["Cu", "1a", 0, 0, 0], ["Cu", "1b", 0, 0, 0.5], ["I", "2i", 0.2386, 0.6403, 0.7918], ["I", "2i", 0.2657, 0.732, 0.237], ["I", "2i", 0.2975, 0.2193, 0.5923], ["O", "2i", 0.0546, 0.8259, 0.7943], ["O", "2i", 0.0942, 0.2105, 0.7906], ["O", "2i", 0.1576, 0.1954, 0.4488], ["O", "2i", 0.2298, 0.5451, 0.0277], ["O", "2i", 0.2378, 0.8604, 0.3967], ["O", "2i", 0.2512, 0.9363, 0.0446], ["O", "2i", 0.2949, 0.4621, 0.5118], ["O", "2i", 0.4512, 0.7701, 0.7067], ["O", "2i", 0.4757, 0.2921, 0.8205]]}}, "values": {"formation_energy_eV_per_atom": -0.603, "energy_above_hull_meV_per_atom": 0, "cohesive_energy_eV_per_atom": 3.05, "band_gap_eV": 1.17, "gap_is_direct": false, "least_direct_gap_eV": 1.45, "density_g_per_cm3": 4.87, "volume_Å3_per_atom": 14.87, "magnetic_order": "ferrimagnetic", "kind_of_order_is_decided_in_this_method": true, "net_moment_μB_per_formula_unit": 0.0, "formation_energy_with_spin_orbit_eV_per_atom": -0.59, "band_gap_with_spin_orbit_eV": 1.16, "dimensions_of_bonding": 3, "is_polar": false, "nearest_neighbours_Å": {"I–O": 1.78, "Cu–O": 1.91, "Na–O": 2.43}, "neighbours": {"Na": "7 O at 2.43 to 2.79 Å [1 more O at 3.32 Å]", "Cu1": "6 O (2 at 1.94, 2 at 1.97 and 2 at 2.39 Å) [CuO₆ octahedron, uneven bonds, angles 85 to 95°]", "Cu2": "6 O (2 at 1.91, 2 at 2.03 and 2 at 2.45 Å) [CuO₆ octahedron, uneven bonds, angles 84 to 96°]", "I1, I2 and I3": "3 O at 1.78 to 1.85 Å [IO₃ trigonal pyramid]", "O1": "1 I at 1.82 Å, 2 Cu at 2.39 and 2.45 Å and 1 Na at 2.57 Å", "O2": "1 I at 1.84 Å and 1 Cu at 1.97 Å (I–O–Cu 129°)", "O3 and O6": "1 I at 1.84 Å, 1 Cu at 1.91 to 1.94 Å (I–O–Cu 115 to 126°) and 1 Na at 2.48 to 2.58 Å", "O4, O8 and O9": "1 I at 1.81 to 1.82 Å and 1 Na at 2.43 to 2.51 Å", "O5": "1 I at 1.85 Å, 1 Cu at 2.03 Å (I–O–Cu 127°) and 1 Na at 2.79 Å", "O7": "1 I at 1.78 Å"}, "shortest_distances_of_other_pairs_Å": {"Na–Cu": 3.23}, "lowest_mixture_of_other_formulas": [{"formula": "Cu(IO3)2", "space_group": "P2_1/m", "share_of_atoms": 0.643, "formation_energy_eV_per_atom": -0.397, "structure_is_from": "the Materials Project"}, {"formula": "NaIO3", "space_group": "Pnma", "share_of_atoms": 0.357, "formation_energy_eV_per_atom": -0.956, "structure_is_from": "the Materials Project"}], "energy_above_that_mixture_meV_per_atom": -6}, "notes_on_the_results": {"notes": ["DFT reaches this structure both by itself and after a learned potential has taken the relaxation's first steps. No distortion of lower symmetry was looked for, except any that an order of spins or orbitals brings, so the crystal may be unstable against one.", "The lowest orders that were compared lie within 1 meV per magnetic atom of each other, so in this method the crystal would order only below about 10 K, if at all, unless other pairs of spins couple more strongly.", "Through its 7 O, Na shares a face with 1 Cu, edges with 1 Cu and 1 I, and corners with 5 I. Through its 6 O, Cu1 shares edges with 2 Na, and corners with 2 Cu (Cu–O–Cu 117°) and 6 I. Through its 6 O, Cu2 shares faces with 2 Na, and corners with 2 Cu (Cu–O–Cu 117°) and 6 I. Through its 3 O, I1 shares corners with 3 Na and 2 Cu. Through its 3 O, I2 shares an edge with 1 Na, and corners with 1 Na and 2 Cu. Through its 3 O, I3 shares corners with 1 Na and 2 Cu.", "The relaxed crystal is itself among the listed phases, one from the Materials Project, and the Materials Project or the COD lists a sample in its space group.", "Its opposed Cu moments are equal, as in an antiferromagnet, and it counts as ferrimagnetic only because no symmetry relates their sites.", "The band gap runs from the top of the valence bands at the zone-boundary point k = (0.5, 0, 0) in the spin of the negative moments to the bottom of the conduction bands at the zone-boundary point k = (0, 0.5, 0) in the other. The least direct gap within one spin lies at the zone-boundary point k = (0, 0.5, 0). Here k is in the reciprocal axes of the conventional cell.", "Without a U, the gap in r²SCAN of a compound with moments on an open d shell can be several times too narrow."]}, "run_times": {"relaxation_and_ground_state": ["The learned potential PET-MAD, first guess at the structure, which DFT may not use (28 atoms): 22 s on 4 vCPUs (AMD EPYC).", "Our DFT code, r²SCAN single point, 3 runs (28 atoms, spin-polarised): from 33 s (36 k-points) to 2.0 min (100 k-points) on 4 vCPUs, summing to 3.2 min.", "Our DFT code, r²SCAN single point, 18 runs: from 12 s (28 atoms, 36 k-points, light settings) to 88 s (56 atoms, 48 k-points, spin-polarised) on 16 vCPUs, summing to 8.2 min.", "Our DFT code, r²SCAN relaxation, 2 runs (28 atoms, spin-polarised): 41 s (3×3×3 k-mesh, 8 steps) and 1.9 min (48 k-points, 10 steps) on 16 vCPUs.", "Our DFT code, r²SCAN single point with band energies, 3 runs (28 atoms, spin-polarised): from 19 s (18 k-points, bands at 17 k-points) to 77 s (96 k-points, bands at 68 k-points) on 16 vCPUs (AMD EPYC), summing to 2.8 min.", "Our DFT code, r²SCAN+SOC single point with band energies (28 atoms, 18 k-points, bands at 17 k-points): 3.8 min on 16 vCPUs (AMD EPYC).", "Together these used 4.9 vCPU-hours."]}}